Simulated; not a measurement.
{"formula": "BaSm2CuO5", "space_group": "Pnma", "property": "relaxed structure and ground state", "method": {"name": "RPBE", "program": "our DFT code", "in_general": "The crystal is relaxed with density functional theory in our DFT code, a plane-wave PAW code, using RPBE, a GGA functional, with spin. DFT starts from a learned potential's guess (PET-MAD or PET-OMat) where that lies near the starting structure, and from the starting structure too where the guess goes far. A few collinear magnetic orders are tried wherever a moment survives, and the relaxation keeps the starting symmetry unless such an order lowers it. All this is at 0 K, for perfectly ordered crystals, without zero-point energy, spin–orbit coupling, a Hubbard U or long-range dispersion forces.", "caveats": ["Sm's empty 4f level may really lie below the conduction band, and narrow the gap.", "Holding 4f in the core can leave false steps in formation energy against La and Lu, which keep it in the valence. We haven't measured them in RPBE. A frozen 4f shell overstates the lanthanides' contraction. In our r²SCAN tests against measured cells, insulators' volumes were typically 2% too large with Pr or Nd and 1 to 2% too small with Dy to Tm, against 0.5% too large with Y, La or Lu.", "Our PAW files hold the 4f electrons of Sm in the core, as those of a trivalent ion, so its 4f moments and levels are left out unless a method treats that shell by name."]}, "notes": ["Sm is calculated as trivalent, with its 4f electrons held in the core, so their moment and levels are left out. Its PAW file is pslibrary's, regenerated by Quantum ESPRESSO 7.5's atomic code with an added f projector that was set by agreement with VASP.", "Holding 4f in the core can leave false steps in formation energy against La and Lu, which keep it in the valence. We haven't measured them in RPBE. A frozen 4f shell overstates the lanthanides' contraction. In our r²SCAN tests against measured cells, insulators' volumes were typically 2% too large with Pr or Nd and 1 to 2% too small with Dy to Tm, against 0.5% too large with Y, La or Lu. Sm's empty 4f level may really lie below the conduction band, and narrow the gap."], "values": {"volume_Å3_per_atom": 15.33, "density_g_per_cm3": 7.0, "formation_energy_eV_per_atom": -2.44, "band_gap_eV": 0.88, "least_direct_gap_eV": 0.89, "magnetic_order_without_4f_moments": "antiferromagnetic", "net_spin_moment_without_4f_moments_μB_per_formula_unit": 0.0, "largest_atomic_spin_moment_without_4f_moments_μB": 0.54}, "structure": {"cell": {"a": 12.558, "b": 5.847, "c": 7.517}, "sites": [["Ba", "4c", 0.0931, 0.25, 0.064], ["Sm", "4c", 0.2145, 0.25, 0.6075], ["Sm", "4c", 0.4266, 0.25, 0.8937], ["Cu", "4c", 0.3374, 0.25, 0.274], ["O", "4c", 0.4051, 0.25, 0.5797], ["O", "8d", 0.07, 0.509, 0.6596], ["O", "8d", 0.2283, 0.0069, 0.3472]], "relaxed_in": "RPBE", "starting_structure": "a measured one from the Crystallography Open Database", "before_relaxation": {"space_group": "Pnma", "cell": {"a": 12.405, "b": 5.744, "c": 7.283}, "sites": [["Ba", "4c", 0.0942, 0.25, 0.0679], ["Sm", "4c", 0.211, 0.25, 0.6146], ["Sm", "4c", 0.4261, 0.25, 0.8946], ["Cu", "4c", 0.3408, 0.25, 0.2868], ["O", "4c", 0.405, 0.25, 0.576], ["O", "8d", 0.063, 0.511, 0.668], ["O", "8d", 0.226, 0.006, 0.351]]}}, "measured": ["Measured at an unlisted temperature: a = 12.405 Å, b = 5.744 Å and c = 7.283 Å (Schiffler and Müller-Buschbaum, Zeitschrift für anorganische und allgemeine Chemie, 1986; COD 2002374). The relaxed volume is 6.4% larger. In the measured cell, the relaxed fractional coordinates put every atom within 0.11 Å of its measured place."], "notes_on_the_results": {"notes": ["Relaxed BaSm₂CuO₅: space group Pnma, 36 atoms in the primitive cell, 15.33 Å³ per atom, 7.00 g/cm³", "Neighbours: Ba has 11 O (1 at 2.60 and 10 at 2.93 to 3.41 Å). Sm1 has 7 O (3 at 2.40, 2 at 2.42 and 2 at 2.45 Å). Sm2 has 7 O at 2.38 to 2.48 Å and 1 Cu at 3.07 Å. Cu has 5 O (2 at 2.02, 2 at 2.05 and 1 at 2.45 Å) and 2 Sm at 2.94 and 3.07 Å [CuO₅ square pyramid]. O1 has 2 Sm at 2.38 and 2.40 Å, 1 Cu at 2.45 Å and 3 Ba (1 at 2.60 and 2 at 2.93 Å). O2 and O3 have 1 Cu at 2.02 to 2.05 Å, 3 Sm at 2.39 to 2.48 Å and 2 Ba at 3.07 to 3.41 Å. The shortest Sm–Sm distance is 3.42 Å, Ba–Cu 3.44 Å, Ba–Sm 3.75 Å and Ba–Ba 3.87 Å.", "Formation energy: −2.440 eV per atom, from bcc Ba (space group Im-3m), rhombohedral Sm (space group R-3m), fcc Cu (space group Fm-3m) and O₂ molecules.", "Magnetism: antiferromagnetic, with no net moment. Spins are opposed in half of the Cu–Cu pairs at 5.24 Å and in all at 5.85 Å. The spins form alternating (011) layers, 4.6 Å apart. The moments within atomic spheres, whose radii are about 0.4 of each atom's shortest bond and so grow with it, are Cu ±0.54, O2 ±0.09, O3 ±0.10 μB. Sm's 4f moment is left out, since its 4f electrons are held in the core.", "This is the lowest state found from 11 collinear starts. On the structure relaxed from parallel spins, rougher runs with fewer k-points give the states these energies in meV per Cu, by the share of Cu–Cu pairs that are opposed: this order (half at 5.24 Å, all at 5.85 Å, half at 6.06 Å and none at 6.29 Å), −16.4; none at 5.24 Å, none at 5.85 Å, all at 6.06 Å and all at 6.29 Å, −14.9; all at 5.24 Å, none at 5.85 Å, none at 6.06 Å and all at 6.29 Å, −12.8; half at 5.24 Å, all at 5.85 Å, half at 6.06 Å and half at 6.29 Å, −10.4; parallel, 0. With the full k-points, and relaxed only where that promised a gain, this state lies 16.9 meV per Cu below parallel spins. Relaxing this order promised next to no gain, so its structure is the one to which the parallel start relaxed. The list leaves out further states, from −8.5 up.", "Band gap (RPBE): 0.88 eV, indirect. The least direct gap is 0.89 eV. That is in the zone of the magnetic cell, which is twice as large as the crystal's primitive cell and folds its bands."]}, "run_times": {"this_calculation": ["The learned potential PET-OMat, first guess at the structure, which DFT may not use (36 atoms): 9 s on 4 vCPUs (Intel Xeon).", "Our DFT code, RPBE single point, 8 runs (36 atoms): from 21 s (24 k-points, light settings) to 91 s (24 k-points, spin-polarised, light settings) on 4 vCPUs (AMD EPYC), summing to 8.0 min.", "Our DFT code, RPBE single point, 11 runs (spin-polarised): from 12 s (36 atoms, 24 k-points, light settings) to 2.2 min (72 atoms, 45 k-points) on 16 vCPUs, summing to 7.9 min.", "Our DFT code, RPBE relaxation (36 atoms, 40 k-points, spin-polarised, 8 steps): 3.8 min on 16 vCPUs (Intel Xeon).", "Our DFT code, RPBE single point with band energies, 3 runs (72 atoms, 45 k-points, spin-polarised): from 78 s (bands at 10 k-points) to 8.5 min (bands at 48 k-points) on 16 vCPUs, summing to 14 min.", "Together these used 7.4 vCPU-hours."]}}